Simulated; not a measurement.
{"title": "Selective deposition: binding and first reactions of HfCp(NMe₂)₃ [(cyclopentadienyl)tris(dimethylamido)hafnium] on amorphous Si₂N₂O with 1.7 NH₂, 3.4 OH and 3.4 NH per nm²", "notation": "A star marks what is bound to the surface. Cp is cyclopentadienyl and NMe₂ is dimethylamido.", "series": [{"series": "Selective deposition: HfCp(NMe₂)₃ [(cyclopentadienyl)tris(dimethylamido)hafnium] on each surface", "what_changes": "the surface"}, {"series": "Selective deposition: each precursor on amorphous Si₂N₂O with 1.7 NH₂, 3.4 OH and 3.4 NH per nm²", "what_changes": "the precursor"}], "method": {"slab": "The slab was cut from a glass that learned NEP potentials quenched from the melt, and that r²SCAN+rVV10 relaxed to zero stress. Its lower part is held, and the cut bonds there are capped with H. The learned PET-MAD-S 1.6 annealed both the glass and the slab's top, and r²SCAN+rVV10 then chose among several forms. For this record DFT relaxed all but the 43 held atoms of the slab's 115 (Si₃₅N₃₈H₂₄O₁₈), in a periodic cell of 10.92 by 10.79 Å at 90° (1.18 nm²) that is 35 Å high.", "dft": "Plane-wave PAW DFT, with a cutoff of 540 eV (around which the plane waves fade out), the Γ point alone, Gaussian smearing of 0.01 eV and a dipole correction. Each gas is one molecule in a box, at the same cutoff. Structures were converged on r²SCAN+rVV10's own forces, to 0.03 eV/Å unless a doubt says otherwise, by our optimiser, in which a learned potential only chooses the next point. Each energy is then a single point with a search for lower electronic states, magnetic ones included. The values in HSE06-D3(BJ), optB88-vdW, rev-vdW-DF2 and ωB97M-V are such single points on r²SCAN+rVV10's structures, and not those methods' own minima or saddles.", "search_for_poses": "Poses of the whole molecule were proposed by the learned potential PET-MAD-S 1.6.0 and another learned potential, from 240 starts and by brief heating. DFT relaxed 7 of the lowest. The bound state is the lowest that stayed whole, of those and of the reactions' own starts, and a lower one may exist.", "search_for_reactions": "The sorts of reaction were chosen by rule, from the molecule's groups and the face's sites. Each was searched with the potential PET-MAD (PET-MAD-S 1.6, learned from r²SCAN without spin), with D3(BJ) added, from many docked starts at a few sites of each kind and from the lowest poses, by climbing from half-made bonds and by driving them. A second search with a learned potential proposed further paths. DFT followed the likeliest paths of the likeliest sorts, going by their tops and by how firmly their products are held. A product is its own path's, and a lower one may lie at another site. A saddle has a negative curvature in DFT, and was followed down on both sides. No barrier was searched for between the gas, the bound state and a path's own start. A lower path, or another reaction altogether, may exist.", "warnings": "The optimiser's points go through the program's interface for dynamics, which can warn of a trajectory's energy whenever the search jumps to an unrelated structure. A real change of electronic state at a given structure shows against its single point, and is then listed as a doubt.", "states": "All of these are r²SCAN+rVV10's, unless a key names another method. An atom's number is its place in the cell, and a bonded neighbour is any atom within about 1.3 times the sum of the covalent radii, which at a saddle can be a mere contact. Energies count from the surface before the step, with any arriving gas far away. An imaginary wavenumber is from DFT's curvature along a direction that the optimiser's model gave, so its size is a lower limit. A slab's gap and edges are those of the whole thin slab at its k-points, surface states and underside included, so they aren't the material's own. Where a molecule has no bound empty level, its LUMO is a state of its box. The dipole is the whole cell's, and is positive where its positive end is on top. Lists of vibrations hold the other atoms still, and so can give a smaller imaginary one. Positions are those of the molecule and the atoms that hold it, with the vacuum along +z."}, "known_errors": ["This method's transition states missed our check against measurements: r²SCAN+rVV10 put 18 of 19, mostly of small molecules on silicon and metals, lower against the gas than experiments do, and was off by 0.38 eV on average (76% of their mean size, or 3.7 decades in a rate at 250 °C), and rev-vdW-DF2 by 0.30 eV (59%). A second check judged r²SCAN+rVV10's mean errors by pass marks that we fixed beforehand. Its measurements are mostly of small molecules, and its desorptions mostly of weakly bound ones, near 200 K. The 55 free-energy barriers to desorption from metals were 22% off, mostly too high, which passes, but is no better than guessing one value for all (rev-vdW-DF2 was 30% off, mostly too low, and misses). Without Au and Ag r²SCAN+rVV10's error is 32%, which would miss. The 31 on bare oxides and graphite were 18% off, which passes (rev-vdW-DF2 was 29% off, and misses). The 20 prefactors of desorption were 1.5 decades off, mostly too high, which only just passes, but is no better than guessing one value for all. The 16 free-energy barriers to a first reaction on metals were 26% off, mostly too low, which misses (rev-vdW-DF2 was 26% off, mostly too low, and misses). The 14 free-energy barriers to a layer's decomposition on metals were 51% off, mostly too high, which misses, and is no better than guessing one value for all (rev-vdW-DF2 was 50% off, and misses). The worst was four times too high, in a perfect layer that left its fragments no free site, and 3 more layers gave no value. The 10 chances that a precursor reacts at a collision were 4.2 decades off, too high in 8, which misses, and is no better than guessing one value for all (rev-vdW-DF2 was 4.0 decades off, too high in 8, and misses). About half of those references are our estimates from the dose that saturates a face, whereas the calculation is for its best site. The 12 chances that H₂ or CH₄ reacts at a collision with a metal were 1.6 decades off, too high in 12, which passes (rev-vdW-DF2 was 1.0 decades off, too high in 10, and passes). The 43 full layers' densities were 27% off, which misses. On metals the outcome was right for 42 of 43 molecules that react on heating, and 18 of 27 that leave whole, which misses. Another 5 of its slowest cases hadn't ended. No rate was checked for a precursor of Mo, Ru or Hf, on a native oxide, or for any precursor on a layer.", "In r²SCAN+rVV10, 39 bound states moved by 0.02 eV on average (1% of the binding), and by 0.2 eV at most. The tops of 34 fastest reactions moved by 0.11 eV (11% of the barrier): four were lower by 0.1 to 0.5 eV, and three were higher, the worst by 0.8 and 1.2 eV. Once a slower reaction's top fell by 0.5 eV, which made it the fastest. Both searches share their potentials and their rules for sites, so they can miss the same path.", "Outside the rates, energies are electronic ones, extrapolated to no smearing, with no zero-point, thermal or entropy terms and no spin–orbit coupling. They hold for this slab and coverage, and the slab's size wasn't varied for this case.", "The face is one ideal slab, without steps, defects or impurities other than any that its description names, and it carries one such molecule in each cell.", "These are calculated steps on ideal slabs, and no forecast of whether or where a film grows, even where the methods agree. A rule that we built on such steps called 22 of 50 published cases of selective deposition rightly (44%), where always saying “no selectivity” gets 25.", "The Si₂N₂O slab isn't in its lowest form. The values here count from the slab as it was prepared, unless they say otherwise."], "doubts": ["This is one patch of 1.2 nm² of one glass, whose sites differ from each other and from other patches'. Its top has tetrahedra that share an edge, which may be unusually reactive."], "binding": {"value": {"quantity": "adsorption energy, which is negative where it binds. With its sign turned it's the barrier to desorption, if none lies in the way of adsorption", "eV": {"r²SCAN+rVV10": -1.01, "HSE06-D3(BJ)": -1.06, "optB88-vdW": -1.14, "rev-vdW-DF2": -0.87, "ωB97M-V": -1.03}, "agreement": "The slab's 5 methods with dispersion agree on the sign, and span 0.27 eV, or 27% of r²SCAN+rVV10's value."}, "relaxed_poses_above_the_lowest_in_r²SCAN+rVV10_eV": "0.00, 0.00, 0.01, 0.03, 0.07, 0.09, 0.11. These are the relaxations' own energies, before any search for a lower magnetic state.", "held_by": "1 hydrogen bond between its N and the face's H", "shortest_distances_Å": {"its N to the face's H": 1.7}, "its_most_stretched_bond": "Hf–N, by 3%", "states": {"the surface alone": {"bonded_neighbours_Å": {"H110": "O109 0.96"}, "bader_charges_e": {"H110": 0.61}, "gap_eV": {"r²SCAN+rVV10": 4.45, "HSE06-D3(BJ)": 5.21}, "band_edges_from_the_vacuum_eV": {"r²SCAN+rVV10": {"highest_filled": -5.58, "lowest_empty": -1.13}, "HSE06-D3(BJ)": {"highest_filled": -6.24, "lowest_empty": -1.03}}, "dipole_e_Å": -0.1}, "the free molecule": {"bonded_neighbours_Å": {"Hf116": "N146 2.04, N128 2.04, N137 2.05, C120 2.51, C119 2.53, C121 2.54, C117 2.55, C118 2.56", "N137": "C136 1.44, C138 1.45, Hf116 2.05"}, "bader_charges_e": {"Hf116": 2.35, "N137": -1.26}, "homo_lumo_gap_eV": {"r²SCAN+rVV10": 3.76, "HSE06-D3(BJ)": 4.56}}, "the bound molecule": {"bonded_neighbours_Å": {"H110": "O109 1.02", "Hf116": "N128 2.03, N146 2.03, N137 2.11, C120 2.47, C121 2.50, C119 2.52, C117 2.54, C118 2.57, C127 2.87", "N137": "C138 1.46, C136 1.46, Hf116 2.11"}, "bader_charges_e": {"H110": 0.62, "Hf116": 2.36, "N137": -1.26, "sum over the atoms from the gas": 0.09}, "gap_eV": {"r²SCAN+rVV10": 4.11, "HSE06-D3(BJ)": 4.69}, "dipole_e_Å": 0.36}}, "vibrations": {"method": "r²SCAN+rVV10, harmonic, with imaginary wavenumbers written as negative", "moving_atoms": "C11H24HfN3", "zero_point_energy_less_the_reactants_eV": 0.04, "wavenumbers_per_cm": [3231, 3221, 3217, 3207, 3201, 3112, 3098, 3092, 3086, 3057, 3037, 2988, 2983, 2981, 2980, 2969, 2968, 2943, 2939, 2935, 2935, 2934, 2926, 2593, 1513, 1510, 1506, 1493, 1492, 1488, 1482, 1478, 1476, 1466, 1464, 1461, 1460, 1458, 1458, 1454, 1450, 1432, 1430, 1428, 1387, 1384, 1282, 1281, 1278, 1253, 1212, 1170, 1163, 1152, 1150, 1149, 1144, 1137, 1108, 1099, 1095, 1085, 1080, 1079, 1076, 1065, 1039, 1027, 981, 970, 958, 943, 939, 906, 863, 860, 851, 806, 801, 640, 632, 534, 531, 503, 350, 333, 329, 317, 308, 293, 280, 268, 262, 249, 244, 229, 219, 206, 201, 186, 174, 158, 138, 129, 119, 114, 108, 95, 88, 67, 65, 57, 46, 34, 32, 21, 15]}, "positions_Å": "O109 10.54 0.91 16.66; H110 11.09 0.88 17.52; Hf116 10.31 1.45 20.19; C117 9.27 3.71 20.72; C118 10.52 4.01 20.13; C119 10.49 3.54 18.79; C120 9.22 2.96 18.56; C121 8.46 3.08 19.75; H122 8.98 3.93 21.74; H123 11.36 4.48 20.61; H124 11.30 3.61 18.08; H125 8.90 2.48 17.65; H126 7.46 2.72 19.90; C127 11.69 0.22 22.38; N128 11.08 1.51 22.06; C129 11.32 2.46 23.12; H130 12.78 0.30 22.49; H131 11.28 -0.19 23.32; H132 11.49 -0.52 21.60; H133 10.90 3.43 22.88; H134 10.88 2.12 24.07; H135 12.40 2.59 23.30; C136 13.15 1.35 18.96; N137 11.87 0.65 19.01; C138 12.08 -0.79 18.91; H139 13.02 2.43 19.04; H140 13.81 1.03 19.78; H141 13.67 1.16 18.01; H142 12.69 -1.17 19.74; H143 11.13 -1.32 18.90; H144 12.61 -1.04 17.98; C145 8.50 -0.85 21.37; N146 9.00 -0.10 20.24; C147 8.33 -0.48 19.01; H148 8.67 -1.93 21.24; H149 8.99 -0.54 22.29; H150 7.42 -0.71 21.50; H151 8.70 0.09 18.16; H152 7.24 -0.32 19.08; H153 8.48 -1.54 18.78"}, "reactions": [{"sort": "exchange of its NMe₂ with the face's O–H", "equation": "O–H* + HfCp(NMe₂)₃ → O–Hf(C₅H₅)(NMe₂)₂* + HNMe₂", "reacting_bonds": {"where_the_path's_search_began": "at an OH bonded to one Si, with that group's own hydrogen", "bonds_to_form": ["H110–N137", "Hf116–O109"], "bonds_to_break": ["O109–H110"], "bonds_free_to_break_or_stay": ["Hf116–N137"]}, "outcome": "One saddle was found on the path.", "values": [{"quantity": "barrier, from the bound molecule to the highest saddle", "eV": {"r²SCAN+rVV10": 0.09, "HSE06-D3(BJ)": 0.11, "optB88-vdW": 0.08, "rev-vdW-DF2": 0.08, "ωB97M-V": 0.14}, "agreement": "The slab's 5 methods with dispersion span 0.06 eV, about a value near zero."}, {"quantity": "energy of the highest saddle, from the reactants apart", "eV": {"r²SCAN+rVV10": -0.92, "HSE06-D3(BJ)": -0.95, "optB88-vdW": -1.06, "rev-vdW-DF2": -0.79, "ωB97M-V": -0.89}, "agreement": "The slab's 5 methods with dispersion agree on the sign, and span 0.27 eV, or 29% of r²SCAN+rVV10's value."}, {"quantity": "reaction energy with all the products on the surface, from the reactants apart", "eV": {"r²SCAN+rVV10": -1.96, "HSE06-D3(BJ)": -1.98, "optB88-vdW": -2.01, "rev-vdW-DF2": -1.66, "ωB97M-V": -2.1}, "agreement": "The slab's 5 methods with dispersion agree on the sign, and span 0.44 eV, or 22% of r²SCAN+rVV10's value."}, {"quantity": "reaction energy with the by-product in the gas, from the reactants apart", "eV": {"r²SCAN+rVV10": -1.54, "HSE06-D3(BJ)": -1.71, "optB88-vdW": -1.63, "rev-vdW-DF2": -1.39, "ωB97M-V": -1.64}, "agreement": "The slab's 5 methods with dispersion agree on the sign, and span 0.32 eV, or 21% of r²SCAN+rVV10's value."}, {"quantity": "desorption energy of the by-product, which includes the surface's relaxation afterwards, with no barrier searched for", "eV": {"r²SCAN+rVV10": 0.43, "HSE06-D3(BJ)": 0.28, "optB88-vdW": 0.38, "rev-vdW-DF2": 0.27, "ωB97M-V": 0.46}, "agreement": "The slab's 5 methods with dispersion agree on the sign, and span 0.19 eV, or 44% of r²SCAN+rVV10's value."}], "states": [{"state": "the path's start", "is": "a minimum", "energy_eV": -1.01, "lengths_Å": {"H110–N137": 1.7, "Hf116–O109": 3.58, "O109–H110": 1.02, "Hf116–N137": 2.11}, "bonded_neighbours_Å": {"O109": "H110 1.02, Si80 1.60", "H110": "O109 1.02", "Hf116": "N128 2.03, N146 2.03, N137 2.11, C120 2.47, C121 2.50, C119 2.52, C117 2.54, C118 2.57, C127 2.87", "N137": "C138 1.46, C136 1.46, Hf116 2.11"}, "bader_charges_e": {"O109": -1.51, "H110": 0.62, "Hf116": 2.36, "N137": -1.26, "sum over the atoms from the gas": 0.09}, "gap_eV": {"r²SCAN+rVV10": 4.11, "HSE06-D3(BJ)": 4.69}, "dipole_e_Å": 0.36}, {"state": "the saddle", "is": "a saddle", "energy_eV": -0.92, "lengths_Å": {"H110–N137": 1.23, "Hf116–O109": 3.4, "O109–H110": 1.27, "Hf116–N137": 2.19}, "angles_deg": {"O109–H110–N137": 171, "Hf116–N137–H110": 96, "H110–O109–Hf116": 43, "N137–Hf116–O109": 47}, "imaginary_wavenumber_per_cm": 421, "bonded_neighbours_Å": {"O109": "Si80 1.58", "H110": "N137 1.23", "Hf116": "N146 2.02, N128 2.02, N137 2.19, C120 2.46, C121 2.48, C119 2.52, C117 2.52, C118 2.56, C127 2.87", "N137": "H110 1.23, C136 1.47, C138 1.47, Hf116 2.19"}, "bader_charges_e": {"O109": -1.55, "H110": 0.56, "Hf116": 2.35, "N137": -1.24}, "gap_eV": {"r²SCAN+rVV10": 3.64, "HSE06-D3(BJ)": 4.33}, "dipole_e_Å": 0.72}, {"state": "the path's end", "is": "a minimum", "energy_eV": -1.96, "lengths_Å": {"H110–N137": 1.02, "Hf116–O109": 2.1, "O109–H110": 2.55, "Hf116–N137": 2.39}, "bonded_neighbours_Å": {"O109": "Si80 1.59, Hf116 2.10", "H110": "N137 1.02", "Hf116": "N146 2.07, N128 2.10, N137 2.39, O109 2.10, C120 2.47, C121 2.47, C117 2.52, C119 2.54, C118 2.56", "N137": "H110 1.02, C136 1.47, C138 1.47, Hf116 2.39"}, "bader_charges_e": {"O109": -1.56, "H110": 0.4, "Hf116": 2.45, "N137": -1.11}, "gap_eV": {"r²SCAN+rVV10": 3.5, "HSE06-D3(BJ)": 4.2}, "dipole_e_Å": 0.05}, {"state": "the surface after the step", "is": "a minimum", "lengths_Å": {"Hf116–O109": 1.99}, "bonded_neighbours_Å": {"O109": "Si80 1.59, Hf116 1.99", "Hf116": "O109 1.99, N146 2.03, N128 2.03, C120 2.47, C121 2.49, C117 2.53, C119 2.53, C118 2.56"}, "bader_charges_e": {"O109": -1.54, "Hf116": 2.42}, "gap_eV": {"r²SCAN+rVV10": 3.93, "HSE06-D3(BJ)": 4.59}, "band_edges_from_the_vacuum_eV": {"r²SCAN+rVV10": {"highest_filled": -4.78, "lowest_empty": -0.85}, "HSE06-D3(BJ)": {"highest_filled": -5.36, "lowest_empty": -0.77}}, "dipole_e_Å": 0.16}, {"state": "the leaving gas", "is": "a molecule of C₂H₇N", "lengths_Å": {"H110–N137": 1.01}, "bonded_neighbours_Å": {"H110": "N137 1.01", "N137": "H110 1.01, C138 1.45, C136 1.45"}, "bader_charges_e": {"H110": 0.34, "N137": -1.03}, "homo_lumo_gap_eV": {"r²SCAN+rVV10": 5.15, "HSE06-D3(BJ)": 5.6}}], "vibrations_at_its_top": {"method": "r²SCAN+rVV10, harmonic, with imaginary wavenumbers written as negative", "moving_atoms": "C11H24HfN3O", "zero_point_energy_less_the_reactants_eV": -0.01, "wavenumbers_per_cm": [3230, 3221, 3219, 3208, 3203, 3120, 3119, 3118, 3083, 3044, 3043, 3041, 3034, 2997, 2989, 2988, 2978, 2977, 2976, 2947, 2941, 2939, 2936, 1544, 1514, 1513, 1507, 1498, 1494, 1492, 1485, 1482, 1478, 1478, 1470, 1464, 1462, 1460, 1459, 1457, 1457, 1452, 1433, 1430, 1428, 1387, 1383, 1282, 1280, 1279, 1253, 1168, 1160, 1158, 1151, 1150, 1144, 1120, 1099, 1095, 1092, 1084, 1082, 1079, 1075, 1056, 1039, 1026, 966, 957, 951, 944, 910, 878, 865, 860, 854, 812, 806, 639, 632, 556, 542, 538, 534, 353, 346, 339, 328, 321, 300, 289, 278, 270, 254, 252, 240, 231, 223, 205, 202, 188, 179, 154, 148, 133, 124, 115, 108, 98, 92, 68, 63, 62, 51, 38, 33, 22, 17, -372]}, "positions_Å": {"the saddle": "Si80 11.25 0.87 15.28; O109 10.58 0.95 16.71; H110 11.33 0.82 17.72; Hf116 10.28 1.36 20.07; C117 9.32 3.60 20.70; C118 10.56 3.90 20.08; C119 10.48 3.48 18.73; C120 9.19 2.93 18.52; C121 8.47 3.02 19.73; H122 9.06 3.79 21.73; H123 11.42 4.35 20.55; H124 11.26 3.56 17.99; H125 8.84 2.47 17.60; H126 7.46 2.67 19.89; C127 11.58 0.02 22.24; N128 11.09 1.36 21.92; C129 11.41 2.28 22.98; H130 12.68 0.01 22.34; H131 11.16 -0.34 23.19; H132 11.31 -0.70 21.47; H133 11.07 3.29 22.74; H134 10.95 1.98 23.93; H135 12.50 2.33 23.15; C136 13.18 1.35 18.85; N137 11.90 0.62 18.80; C138 12.15 -0.83 18.80; H139 13.02 2.42 18.76; H140 13.70 1.15 19.80; H141 13.82 1.04 18.02; H142 12.65 -1.15 19.72; H143 11.21 -1.37 18.69; H144 12.79 -1.10 17.96; C145 8.43 -0.96 21.17; N146 8.99 -0.20 20.08; C147 8.38 -0.55 18.80; H148 8.60 -2.04 21.03; H149 8.88 -0.67 22.12; H150 7.35 -0.82 21.24; H151 8.81 0.03 17.98; H152 7.29 -0.37 18.82; H153 8.53 -1.61 18.57", "the surface after the step": "Si80 11.26 0.85 15.25; O109 10.54 0.91 16.67; Hf116 10.83 0.99 18.64; C117 11.19 2.69 20.47; C118 11.60 3.34 19.28; C119 10.47 3.48 18.44; C120 9.36 2.92 19.11; C121 9.80 2.44 20.37; H122 11.82 2.42 21.30; H123 12.60 3.65 19.02; H124 10.48 3.93 17.46; H125 8.36 2.82 18.71; H126 9.19 1.95 21.11; C127 12.94 -1.02 18.56; N128 12.72 0.34 19.03; C129 13.94 0.89 19.57; H130 13.77 -1.06 17.83; H131 13.21 -1.69 19.39; H132 12.05 -1.43 18.07; H133 13.78 1.89 19.96; H134 14.34 0.26 20.38; H135 14.72 0.95 18.79; C145 9.91 -1.54 20.30; N146 9.68 -0.56 19.27; C147 8.30 -0.57 18.81; H148 9.71 -2.56 19.94; H149 10.95 -1.50 20.64; H150 9.27 -1.37 21.18; H151 8.16 0.17 18.01; H152 7.59 -0.33 19.62; H153 8.03 -1.55 18.40"}}, {"sort": "exchange of its NMe₂ with the face's N–H", "equation": "N–H* + HfCp(NMe₂)₃ → N–Hf(C₅H₅)(NMe₂)₂* + HNMe₂", "reacting_bonds": {"where_the_path's_search_began": "at an NH₂ bonded to one Si, with that group's own hydrogen", "bonds_to_form": ["H107–N128", "Hf116–N106"], "bonds_to_break": ["N106–H107"], "bonds_free_to_break_or_stay": ["Hf116–N128"]}, "outcome": "One saddle was found on the path.", "doubts": ["Some of these results are doubtful; see the notes after them."], "values": [{"quantity": "barrier, from the bound molecule to the highest saddle", "eV": {"r²SCAN+rVV10": 0.61, "HSE06-D3(BJ)": 0.65, "optB88-vdW": 0.61, "rev-vdW-DF2": 0.65, "ωB97M-V": 0.61}, "agreement": "The slab's 5 methods with dispersion span 0.04 eV, or 7% of r²SCAN+rVV10's value."}, {"quantity": "energy of the highest saddle, from the reactants apart", "eV": {"r²SCAN+rVV10": -0.4, "HSE06-D3(BJ)": -0.41, "optB88-vdW": -0.53, "rev-vdW-DF2": -0.22, "ωB97M-V": -0.42}, "agreement": "The slab's 5 methods with dispersion agree on the sign, and span 0.31 eV, or 78% of r²SCAN+rVV10's value."}, {"quantity": "reaction energy with all the products on the surface, from the reactants apart", "eV": {"r²SCAN+rVV10": -1.1, "HSE06-D3(BJ)": -1.13, "optB88-vdW": -1.21, "rev-vdW-DF2": -0.84, "ωB97M-V": -1.31}, "agreement": "The slab's 5 methods with dispersion agree on the sign, and span 0.47 eV, or 43% of r²SCAN+rVV10's value."}, {"quantity": "reaction energy with the by-product in the gas, from the reactants apart", "eV": {"r²SCAN+rVV10": -0.88, "HSE06-D3(BJ)": -1.02, "optB88-vdW": -0.96, "rev-vdW-DF2": -0.74, "ωB97M-V": -0.98}, "agreement": "The slab's 5 methods with dispersion agree on the sign, and span 0.28 eV, or 32% of r²SCAN+rVV10's value."}, {"quantity": "desorption energy of the by-product, which includes the surface's relaxation afterwards, with no barrier searched for", "eV": {"r²SCAN+rVV10": 0.23, "HSE06-D3(BJ)": 0.11, "optB88-vdW": 0.25, "rev-vdW-DF2": 0.1, "ωB97M-V": 0.33}, "agreement": "The slab's 5 methods with dispersion agree on the sign, and span 0.23 eV, or 100% of r²SCAN+rVV10's value."}], "states": [{"state": "the saddle", "is": "a saddle", "energy_eV": -0.4, "lengths_Å": {"H107–N128": 1.39, "Hf116–N106": 2.51, "N106–H107": 1.23, "Hf116–N128": 2.26}, "angles_deg": {"N106–H107–N128": 150, "Hf116–N128–H107": 75, "H107–N106–Hf116": 67, "N128–Hf116–N106": 64}, "imaginary_wavenumber_per_cm": 966, "bonded_neighbours_Å": {"N106": "H108 1.02, H107 1.23, Si76 1.71, Hf116 2.51", "H107": "N106 1.23, Hf116 2.33", "Hf116": "N146 2.06, N137 2.07, N128 2.26, N106 2.51, H107 2.33, C121 2.49, C117 2.49, C120 2.51, C118 2.53, C119 2.55", "N128": "C127 1.46, C129 1.46, Hf116 2.26"}, "bader_charges_e": {"N106": -1.74, "H107": 0.48, "Hf116": 2.39, "N128": -1.23}, "gap_eV": {"r²SCAN+rVV10": 3.57, "HSE06-D3(BJ)": 4.43}, "dipole_e_Å": 0.03}, {"state": "the path's end", "is": "a minimum", "energy_eV": -1.1, "lengths_Å": {"H107–N128": 1.02, "Hf116–N106": 2.19, "N106–H107": 2.16, "Hf116–N128": 2.61}, "bonded_neighbours_Å": {"N106": "H108 1.02, Si76 1.68, Hf116 2.19", "H107": "N128 1.02", "Hf116": "N137 2.07, N146 2.09, N106 2.19, N128 2.61, C117 2.50, C118 2.51, C121 2.53, C120 2.53, C119 2.54, C136 2.86", "N128": "H107 1.02, C127 1.47, C129 1.47, Hf116 2.61"}, "bader_charges_e": {"N106": -1.83, "H107": 0.4, "Hf116": 2.41, "N128": -1.11}, "gap_eV": {"r²SCAN+rVV10": 3.55, "HSE06-D3(BJ)": 4.29}, "dipole_e_Å": 0.11}, {"state": "the surface after the step", "is": "a minimum", "lengths_Å": {"Hf116–N106": 2.07}, "bonded_neighbours_Å": {"N106": "H108 1.02, Si76 1.69, Hf116 2.07", "Hf116": "N137 2.02, N146 2.06, N106 2.07, C117 2.48, C121 2.48, C120 2.51, C118 2.52, C119 2.53, C136 2.83"}, "bader_charges_e": {"N106": -1.82, "Hf116": 2.37}, "gap_eV": {"r²SCAN+rVV10": 4.2, "HSE06-D3(BJ)": 4.85}, "band_edges_from_the_vacuum_eV": {"r²SCAN+rVV10": {"highest_filled": -5.0, "lowest_empty": -0.8}, "HSE06-D3(BJ)": {"highest_filled": -5.58, "lowest_empty": -0.73}}, "dipole_e_Å": 0.19}], "notes_on_the_results": {"doubts": ["Another proposed path, which might be lower, came to nothing in DFT. The path has a hump, at which no saddle was found."]}}, {"sort": "exchange of its C₅H₅ with the face's O–H", "equation": "O–H* + HfCp(NMe₂)₃ → O–Hf(NMe₂)₃* + CpH", "reacting_bonds": {"where_the_path's_search_began": "at an OH bonded to one Si, with that group's own hydrogen", "bonds_to_form": ["H110–C121", "Hf116–O109"], "bonds_to_break": ["O109–H110"], "bonds_free_to_break_or_stay": ["Hf116–C117", "Hf116–C118", "Hf116–C119", "Hf116–C120", "Hf116–C121"]}, "outcome": "One saddle was found on the path.", "values": [{"quantity": "barrier, from the bound molecule to the highest saddle", "eV": {"r²SCAN+rVV10": 0.95, "HSE06-D3(BJ)": 0.99, "optB88-vdW": 0.86, "rev-vdW-DF2": 0.96, "ωB97M-V": 1.11}, "agreement": "The slab's 5 methods with dispersion span 0.25 eV, or 26% of r²SCAN+rVV10's value."}, {"quantity": "energy of the highest saddle, from the reactants apart", "eV": {"r²SCAN+rVV10": -0.06, "HSE06-D3(BJ)": -0.07, "optB88-vdW": -0.29, "rev-vdW-DF2": 0.09, "ωB97M-V": 0.08}, "agreement": "The slab's 5 methods with dispersion disagree on the sign, and span 0.38 eV, about a value near zero."}, {"quantity": "energy of the path's last minimum, from the reactants apart. It lies near or above the products apart, and no barrier between the two is known", "eV": {"r²SCAN+rVV10": -0.52, "HSE06-D3(BJ)": -0.54, "optB88-vdW": -0.8, "rev-vdW-DF2": -0.36, "ωB97M-V": -0.56}, "agreement": "The slab's 5 methods with dispersion agree on the sign, and span 0.44 eV, or 85% of r²SCAN+rVV10's value."}, {"quantity": "reaction energy with the by-product in the gas, from the reactants apart", "eV": {"r²SCAN+rVV10": -0.66, "HSE06-D3(BJ)": -0.84, "optB88-vdW": -0.95, "rev-vdW-DF2": -0.66, "ωB97M-V": -0.7}, "agreement": "The slab's 5 methods with dispersion agree on the sign, and span 0.29 eV, or 44% of r²SCAN+rVV10's value."}], "states": [{"state": "the saddle", "is": "a saddle", "energy_eV": -0.06, "lengths_Å": {"H110–C121": 1.29, "Hf116–O109": 2.24, "O109–H110": 1.35, "Hf116–C117": 3.25, "Hf116–C118": 2.68, "Hf116–C119": 2.62, "Hf116–C120": 3.13, "Hf116–C121": 3.44}, "angles_deg": {"O109–H110–C121": 162, "Hf116–C121–H110": 50, "H110–O109–Hf116": 98, "C117–Hf116–O109": 62, "C118–Hf116–O109": 86, "C119–Hf116–O109": 90, "C120–Hf116–O109": 67, "C121–Hf116–O109": 49}, "imaginary_wavenumber_per_cm": 717, "bonded_neighbours_Å": {"O109": "Si80 1.62, Hf116 2.24", "H110": "C121 1.29", "Hf116": "N146 2.02, N128 2.05, N137 2.07, O109 2.24, C119 2.62, C118 2.68", "C117": "H122 1.08, C118 1.38, C121 1.45", "C118": "H123 1.08, C117 1.38, C119 1.45, Hf116 2.68", "C119": "H124 1.08, C120 1.38, C118 1.45, Hf116 2.62", "C120": "H125 1.08, C119 1.38, C121 1.45", "C121": "H126 1.09, H110 1.29, C120 1.45, C117 1.45"}, "bader_charges_e": {"O109": -1.52, "H110": 0.41, "Hf116": 2.44, "C117": -0.06, "C118": -0.19, "C119": -0.19, "C120": -0.07, "C121": -0.22}, "gap_eV": {"r²SCAN+rVV10": 3.22, "HSE06-D3(BJ)": 4.12}, "dipole_e_Å": 0.14}, {"state": "the path's end", "is": "a minimum", "energy_eV": -0.52, "lengths_Å": {"H110–C121": 1.09, "Hf116–O109": 2.1, "O109–H110": 2.34, "Hf116–C117": 3.1, "Hf116–C118": 2.72, "Hf116–C119": 2.75, "Hf116–C120": 3.11, "Hf116–C121": 3.43}, "bonded_neighbours_Å": {"O109": "Si80 1.60, Hf116 2.10", "H110": "C121 1.09", "Hf116": "N146 2.02, N128 2.05, N137 2.12, O109 2.10, C118 2.72, C119 2.75", "C117": "H122 1.08, C118 1.36, C121 1.49", "C118": "H123 1.08, C117 1.36, C119 1.47, Hf116 2.72", "C119": "H124 1.08, C120 1.36, C118 1.47, Hf116 2.75", "C120": "H125 1.08, C119 1.36, C121 1.49", "C121": "H110 1.09, H126 1.10, C120 1.49, C117 1.49"}, "bader_charges_e": {"O109": -1.57, "H110": 0.09, "Hf116": 2.47, "C117": -0.06, "C118": -0.15, "C119": -0.12, "C120": -0.08, "C121": 0.0}, "gap_eV": {"r²SCAN+rVV10": 2.46, "HSE06-D3(BJ)": 3.35}, "dipole_e_Å": 0.27}, {"state": "the surface after the step", "is": "a minimum", "lengths_Å": {"Hf116–O109": 1.99}, "bonded_neighbours_Å": {"O109": "Si80 1.59, Hf116 1.99", "Hf116": "O109 1.99, N146 2.01, N137 2.02, N128 2.03"}, "bader_charges_e": {"O109": -1.54, "Hf116": 2.46}, "gap_eV": {"r²SCAN+rVV10": 4.21, "HSE06-D3(BJ)": 4.84}, "band_edges_from_the_vacuum_eV": {"r²SCAN+rVV10": {"highest_filled": -5.05, "lowest_empty": -0.84}, "HSE06-D3(BJ)": {"highest_filled": -5.68, "lowest_empty": -0.83}}, "dipole_e_Å": 0.16}]}], "other_sorts_that_were_searched": [{"sort": "exchange of its C₅H₅ with the face's N–H", "equation": "N–H* + HfCp(NMe₂)₃ → N–Hf(NMe₂)₃* + CpH", "outcome": "The potential ranked it behind those above, so DFT didn't follow it."}], "rates": {"about": "Rates are by transition-state theory, from each named method's energies on r²SCAN+rVV10's structures, with a value for each temperature. The spread is the range of the methods' logarithms. rev-vdW-DF2 and optB88-vdW are close kin, so their agreement shows little. Gases are ideal, with their translation, rigid rotation, symmetry number and spin. Calculated vibrations are r²SCAN+rVV10's harmonic ones, of the whole molecule and of the surface's light atoms that it engages. A small imaginary one counts as real, and any under 50 cm⁻¹ is raised to that. Estimated vibrations come from a rule of ours, which turns a gas's rigid motions into soft vibrations and is fitted to calculated ones, so their prefactors are only typical ones. On 919 calculated states, most of them outside that fit, it misses the free energy's thermal part by 12% on average (about 13-fold in a rate at 280 °C), and by far more with bulky ligands, so it's shifted to match a like calculated state where there is one. Every site is taken to cover 0.2 nm², to match the calculated one, to ignore its neighbours and to trap each molecule that strikes it while it's empty. Desorption follows from that by detailed balance. “At once” marks a constant over kT/h, about 10¹³ s⁻¹, where this theory fails and no spread is given. A reaction's rate is how fast an unreacted site is converted for good, if that were its only reaction. A product can fall back until its by-product leaves, or until a further step uses it up, which is assumed to take a second. Only the time that a site spends unreacted is counted, so a rate can exceed that step's. The rate includes the wait for a molecule, so it can't exceed the collisions, and methods that all reach that limit may still differ on the barrier. Tunnelling, other conformers and a weakly bound molecule's free gliding are left out, so the spread isn't the whole error. These are single steps on an ideal face, and not rates of growth.", "celsius": [150, 250, 350, 450], "gas_pressure_Pa": 10, "log10_collisions_with_a_site_per_second": [4.1, 4.1, 4.0, 4.0], "the_whole_molecule": {"vibrations": "calculated", "entropy_of_adsorption_J_per_mol_K_at_250_C_and_1_bar": -222, "desorption": {"log10_prefactor_per_second_at_250_C": 19.5, "arrhenius_activation_energy_eV_at_250_C": {"r²SCAN+rVV10": 0.91, "rev-vdW-DF2": 0.78, "optB88-vdW": 1.05, "HSE06-D3(BJ)": 0.97, "ωB97M-V": 0.93}, "log10_rate_constant_per_second": {"r²SCAN+rVV10": [8.6, 10.7, 12.1, 13.1], "rev-vdW-DF2": [10.2, 12.0, "at once", "at once"], "optB88-vdW": [7.0, 9.4, 11.0, 12.1], "HSE06-D3(BJ)": [8.0, 10.2, 11.6, 12.7], "ωB97M-V": [8.3, 10.5, 11.9, 12.9], "spread": [3.2, 2.6, null, null]}}, "log10_share_of_sites_taken_if_it_did_not_react": {"r²SCAN+rVV10": [-4.5, -6.6, -8.0, -9.1], "rev-vdW-DF2": [-6.1, -7.9, -9.1, -10.0], "optB88-vdW": [-2.9, -5.3, -7.0, -8.1], "HSE06-D3(BJ)": [-3.8, -6.1, -7.6, -8.7], "ωB97M-V": [-4.2, -6.4, -7.9, -8.9], "spread": [3.2, 2.6, 2.1, 1.9]}}, "reactions": [{"equation": "O–H* + HfCp(NMe₂)₃ → O–Hf(C₅H₅)(NMe₂)₂* + HNMe₂", "vibrations": "calculated", "over_its_transition_state_from_the_bound_molecule": {"log10_prefactor_per_second_at_250_C": 12.6, "arrhenius_activation_energy_eV_at_250_C": {"r²SCAN+rVV10": 0.04, "rev-vdW-DF2": 0.04, "optB88-vdW": 0.04, "HSE06-D3(BJ)": 0.06, "ωB97M-V": 0.09}, "log10_rate_constant_per_second": {"r²SCAN+rVV10": [12.1, 12.1, 12.2, 12.3], "rev-vdW-DF2": [12.1, 12.2, 12.3, 12.3], "optB88-vdW": [12.1, 12.2, 12.3, 12.3], "HSE06-D3(BJ)": [11.8, 11.9, 12.0, 12.1], "ωB97M-V": [11.5, 11.7, 11.8, 11.9], "spread": [0.6, 0.5, 0.5, 0.4]}}, "log10_reverse_rate_constant_per_second": {"r²SCAN+rVV10": [4.4, 6.4, 7.8, 8.8], "rev-vdW-DF2": [6.5, 8.1, 9.2, 10.0], "optB88-vdW": [5.5, 7.3, 8.6, 9.5], "HSE06-D3(BJ)": [4.5, 6.5, 7.9, 8.9], "ωB97M-V": [2.4, 4.8, 6.5, 7.7], "spread": [4.1, 3.3, 2.7, 2.3]}, "desorption_of_its_by_product": "at once", "log10_chance_that_a_colliding_molecule_reacts_before_it_leaves": {"r²SCAN+rVV10": [0.0, 0.0, -0.2, -0.9], "rev-vdW-DF2": [0.0, -0.2, -1.0, -1.7], "optB88-vdW": [0.0, 0.0, 0.0, -0.2], "HSE06-D3(BJ)": [0.0, 0.0, -0.1, -0.7], "ωB97M-V": [0.0, 0.0, -0.3, -1.0], "spread": [0.0, 0.2, 1.0, 1.5]}, "log10_rate_per_site_per_second_if_it_were_the_only_reaction": {"r²SCAN+rVV10": [4.1, 4.1, 3.8, 3.1], "rev-vdW-DF2": [4.1, 3.9, 3.1, 2.3], "optB88-vdW": [4.1, 4.1, 4.0, 3.8], "HSE06-D3(BJ)": [4.1, 4.1, 3.9, 3.3], "ωB97M-V": [4.1, 4.0, 3.7, 3.0], "spread": [0.0, 0.2, 0.9, 1.5]}}, {"equation": "N–H* + HfCp(NMe₂)₃ → N–Hf(C₅H₅)(NMe₂)₂* + HNMe₂", "vibrations": "calculated and estimated", "over_its_transition_state_from_the_bound_molecule": {"log10_prefactor_per_second_at_250_C": 12.6, "log10_rate_constant_per_second": {"r²SCAN+rVV10": [5.8, 7.1, 8.0, 8.6], "rev-vdW-DF2": [5.3, 6.7, 7.6, 8.3], "optB88-vdW": [5.8, 7.1, 8.0, 8.6], "HSE06-D3(BJ)": [5.4, 6.7, 7.7, 8.4], "ωB97M-V": [5.8, 7.1, 8.0, 8.6], "spread": [0.5, 0.4, 0.4, 0.3]}}, "log10_rate_per_site_per_second_if_it_were_the_only_reaction": {"r²SCAN+rVV10": [1.4, 0.5, -0.1, -0.4], "rev-vdW-DF2": [-0.8, -1.2, -1.5, -1.7], "optB88-vdW": [2.9, 1.8, 1.0, 0.5], "HSE06-D3(BJ)": [1.5, 0.6, 0.1, -0.3], "ωB97M-V": [1.6, 0.7, 0.1, -0.3], "spread": [3.7, 3.0, 2.5, 2.2]}}, {"equation": "O–H* + HfCp(NMe₂)₃ → O–Hf(NMe₂)₃* + CpH", "vibrations": "calculated and estimated", "over_its_transition_state_from_the_bound_molecule": {"log10_prefactor_per_second_at_250_C": 12.6, "log10_rate_constant_per_second": {"r²SCAN+rVV10": [1.8, 3.9, 5.3, 6.3], "rev-vdW-DF2": [1.7, 3.8, 5.2, 6.2], "optB88-vdW": [2.9, 4.8, 6.0, 6.9], "HSE06-D3(BJ)": [1.3, 3.4, 4.9, 6.0], "ωB97M-V": [-0.2, 2.3, 3.9, 5.1], "spread": [3.1, 2.5, 2.1, 1.8]}}, "log10_rate_per_site_per_second_if_it_were_the_only_reaction": {"r²SCAN+rVV10": [-2.6, -2.7, -2.8, -2.8], "rev-vdW-DF2": [-4.4, -4.2, -4.0, -3.8], "optB88-vdW": [0.0, -0.6, -0.9, -1.2], "HSE06-D3(BJ)": [-2.6, -2.7, -2.7, -2.7], "ωB97M-V": [-4.4, -4.1, -4.0, -3.8], "spread": [4.4, 3.6, 3.1, 2.6]}}]}, "run_times": ["placing of the adsorbate's starts, by geometry alone: 8 s on 4 vCPUs (AMD EPYC).", "relaxations with a learned potential, and not DFT, 2 runs (153 atoms): 3 to 68 s each on one shared H100.", "anneals by molecular dynamics, and relaxations with a learned potential, and not DFT, 4 runs (142 to 153 atoms): 18 to 45 s each on one shared H100.", "search for poses with the learned potential PET-MAD-S 1.6.0 and D3 (153 atoms): 2,809 s on 16 vCPUs (AMD EPYC).", "r²SCAN+rVV10 relaxation, with the learned potential PET-MAD choosing the steps, 18 runs (115 to 153 atoms): 37 to 268 s each on 16 vCPUs (AMD EPYC, Intel Xeon).", "r²SCAN+rVV10 single point, with a search for lower electronic states, 21 runs (115 to 153 atoms): 40 to 298 s each on 16 vCPUs (AMD EPYC, Intel Xeon).", "r²SCAN+rVV10 relaxation of a molecule in the DFT code, with the learned potential PET-MAD choosing the steps (38 atoms): 79 s on 16 vCPUs (AMD EPYC).", "r²SCAN+rVV10 single point of a molecule in the DFT code, with a search for lower electronic states (38 atoms): 49 s on 16 vCPUs (AMD EPYC).", "search for the step's paths with the learned potential PET-MAD and D3(BJ), 4 runs (153 atoms): 5,298 to 7,729 s each on 16 vCPUs (AMD EPYC).", "first guesses at the step's saddles with the learned potential PET-MAD and D3(BJ), 4 runs (153 atoms): 805 to 1,187 s each on 16 vCPUs (AMD EPYC).", "searches for saddles and their ends with a learned potential, and not DFT, 12 runs (153 atoms): 29 to 397 s each on one shared H100.", "turning groups about their bonds, with no energies, 4 runs: 3 to 4 s each on 4 vCPUs (AMD EPYC).", "checks of the proposed structures with the learned potential PET-MAD and D3(BJ), 4 runs (153 atoms): 480 to 753 s each on 8 vCPUs (AMD EPYC, Intel Xeon).", "r²SCAN+rVV10 search for saddles and their ends in the DFT code, with the learned potential PET-MAD choosing the steps, 3 runs (153 atoms): 1,224 to 3,221 s each on 32 vCPUs (AMD EPYC, Intel Xeon).", "r²SCAN+rVV10 relaxation of a molecule in the DFT code, with the learned potential PET-MAD choosing the steps, 3 runs (10 to 11 atoms): 35 to 42 s each on 8 vCPUs (Intel Xeon).", "r²SCAN+rVV10 single point of a molecule in the DFT code, with a search for lower electronic states, 3 runs (10 to 11 atoms): 35 to 63 s each on 8 vCPUs (Intel Xeon).", "rev-vdW-DF2 single point of a molecule in the DFT code, with a search for lower electronic states (38 atoms): 27 s on 16 vCPUs (AMD EPYC).", "optB88-vdW single point of a molecule in the DFT code, with a search for lower electronic states (38 atoms): 33 s on 16 vCPUs (AMD EPYC).", "HSE06-D3(BJ) single point of a molecule in the DFT code, with a search for lower electronic states (38 atoms): 15 s on one H200.", "ωB97M-V single point of a molecule in the DFT code, with a search for lower electronic states (38 atoms): 43 s on one H200.", "rev-vdW-DF2 single point of a molecule in the DFT code, with a search for lower electronic states, 3 runs (10 to 11 atoms): 22 to 33 s each on 8 vCPUs (Intel Xeon).", "optB88-vdW single point of a molecule in the DFT code, with a search for lower electronic states, 3 runs (10 to 11 atoms): 26 to 33 s each on 8 vCPUs (Intel Xeon).", "HSE06-D3(BJ) single point of a molecule in the DFT code, with a search for lower electronic states, 3 runs (10 to 11 atoms): 28 to 36 s each on 8 vCPUs (Intel Xeon).", "ωB97M-V single point of a molecule in the DFT code, with a search for lower electronic states, 3 runs (10 to 11 atoms): 83 to 107 s each on 8 vCPUs (Intel Xeon).", "rev-vdW-DF2 single point, with a search for lower electronic states (115 atoms): 93 s on 16 vCPUs (Intel Xeon).", "optB88-vdW single point, with a search for lower electronic states (115 atoms): 121 s on 16 vCPUs (Intel Xeon).", "HSE06-D3(BJ) single point, with a search for lower electronic states (115 atoms): 145 s on 16 vCPUs (AMD EPYC).", "ωB97M-V single point, with a search for lower electronic states (115 atoms): 693 s on 16 vCPUs (Intel Xeon).", "rev-vdW-DF2 single points on 4 structures in the DFT code, with a search for lower electronic states, 3 runs (153 atoms): 198 to 332 s each on 16 vCPUs (AMD EPYC, Intel Xeon).", "optB88-vdW single points on 4 structures in the DFT code, with a search for lower electronic states, 3 runs (153 atoms): 213 to 240 s each on 16 vCPUs (AMD EPYC).", "HSE06-D3(BJ) single points on 4 structures in the DFT code, with a search for lower electronic states, 3 runs (153 atoms): 762 to 1,064 s each on 16 vCPUs (AMD EPYC, Intel Xeon).", "ωB97M-V single points on 4 structures in the DFT code, with a search for lower electronic states, 3 runs (153 atoms): 3,435 to 10,729 s each on 16 vCPUs (AMD EPYC, Intel Xeon).", "r²SCAN+rVV10 force constants by finite differences in the DFT code, 16 runs (38 to 153 atoms): 107 to 4,058 s each on 16 vCPUs (AMD EPYC, Intel Xeon).", "r²SCAN+rVV10 force constants by finite differences in the DFT code (10 atoms): 250 s on 8 vCPUs (AMD EPYC)."]}